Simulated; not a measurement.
{"formula": "Sr3Mg7Zn4", "space_group": "C2/m", "property": "Bader charges", "method": {"name": "r²SCAN, with Bader's analysis of the density", "program": "our DFT code", "known_error": "In our tests on over 100 crystals, our DFT code's and VASP's mean charges of an element differed by 0.01 e in the median, and by about 0.3 e at most, in perchlorates, where our DFT code's match a calculation with all the electrons."}, "notes": ["Sites are numbered by element in the order of the structure's list, and are given only where an element's atoms differ by 0.05 e or more.", "A Bader charge is not an oxidation state: in a salt it's usually smaller, and in an alloy it also counts how the atoms share the space.", "Our own script averages the atoms' charges, and gives any maximum of the density on a bond between two like atoms of a non-metal or metalloid to those atoms.", "Electrons between the atoms, as in an electride, count as an atom's unless the density has a maximum there."], "values": {"mean_charges_e": {"Sr": 1.27, "Mg": 0.91, "Zn": -2.55}, "charges_of_unlike_sites_e": {"Sr1": 1.34, "Sr2": 1.24, "Mg1": 0.51, "Mg2": 0.87, "Mg3": 1.12, "Mg4": 0.95, "Zn1": -2.61, "Zn2": -2.49}, "mean_basin_volumes_Å3": {"Sr": 21.8, "Mg": 14.5, "Zn": 46.4}}, "structure": {"cell": {"a": 17.381, "b": 4.734, "c": 10.286, "beta": 123.69}, "sites": [["Sr", "2a", 0, 0, 0], ["Sr", "4i", 0.3038, 0, 0.2988], ["Mg", "2c", 0, 0, 0.5], ["Mg", "4i", 0.1564, 0, 0.4224], ["Mg", "4i", 0.321, 0, 0.9816], ["Mg", "4i", 0.4953, 0, 0.7035], ["Zn", "4i", 0.1191, 0, 0.8308], ["Zn", "4i", 0.3378, 0, 0.7171]], "relaxed_in": "r²SCAN", "starting_structure": "a calculated one from the Alexandria database"}, "ground_state": {"method": "r²SCAN", "program": "our DFT code", "energy_above_hull_meV_per_atom": 24, "magnetic_order": "none"}, "run_times": {"this_property": ["Our DFT code, r²SCAN single point with Bader charges (14 atoms, 288 k-points): 22 s on 16 vCPUs (AMD EPYC)."]}}